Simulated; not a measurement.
{"formula": "Si", "crystal": "Si", "space_group": "Fd-3m", "property": "how much a point defect lowers the lattice thermal conductivity", "of": {"defect": "Co on Si's site", "site": "8a (0.125, 0.125, 0.125)", "charge": 1, "unpaired_electrons": 0, "guest's_distance_from_that_site_in_r²SCAN_Å": 0.0, "masses_amu": {"Co": 58.9, "Si": 28.1}, "1e20_per_cm3_as_percent_of_the_atoms": 0.2}, "series": ["Defects on Si's site in Si, at a charge of +1, as scatterers of heat", "Co on Si's site in Si, at each charge, as a scatterer of heat", "Co on Si's site in different crystals, at a charge of +1, as a scatterer of heat"], "method": {"programs": "VASP 6.6.1 for the forces, phono3py 4.13 for three-phonon scattering and the Boltzmann equation, FourPhonon 1.3 for four-phonon scattering, and our own scripts for the sum over the three lowest branches, isotope scattering (by Tamura's formula), relaxations, force constants and T-matrix", "steps": ["The defect's spin and starting structure were taken from a separate search of ours in VASP, among several structures. By that search's energies in r²SCAN, set against HSE06's band edges, this is its stable charge for Fermi levels from 0 to 0.33 eV above the valence-band top, in a gap of 1.14 eV.", "It was relaxed in r²SCAN in supercells of 64 and 216 sites, and from r²SCAN's structure in HSE06 and in PBEsol in 64, each at that method's own lattice constants, in a uniform background charge. Since one k-point can distort a defect in the small supercell, r²SCAN relaxed it there with 4 symmetric ones, and the force that one alone then leaves was taken out of the other two methods' relaxations. Its distances and stretching constants are given for the large supercell in r²SCAN, and for the small one in the other two.", "In each of those, force constants were calculated for the guest and its first neighbours, and for any far-moved or spin-bearing atoms and their neighbours, by moves of ±0.02 Å, with symmetry used for equivalent atoms. In r²SCAN's small supercell that was done for the nearest 17 atoms, out to about the second neighbours, and every method takes the outer ones' part from there. HSE06 and PBEsol take the change from the small supercell to the large one from r²SCAN. Further out, to about 11 Å, the change in the force constants comes from the defect's strain and the pure crystal's third-order constants.", "Each phonon's rate of scattering is the T-matrix's, which holds to all orders for one defect in an endless crystal (after Mingo and others, 2010). It's averaged over the defect's orientations, multiplied by the concentration, and added to the phonon's other rates. A rate that is given for a frequency is a weighted mean over the phonons within about 12% of it, each scaled to it as the fourth power (or within about 20% and as the square, for the pure crystal's). So near a sharp resonance it can be far from the rate at that very frequency. Mass and bonds interfere, so their separate parts don't add up to the whole. A resonance here is a frequency at which one scattering channel's phase shift rises through an odd multiple of π/2, where that channel scatters as strongly as it can. It may be sharp or very broad, and is counted only if the shift goes on by at least 0.1π before it falls back. The shifts are found with the crystal's spectrum smoothed over about 0.2% of its highest frequency, so a resonance that needs a sharper feature of that spectrum, such as a flat band's edge, isn't counted. In 200 tests on coarser grids of frequencies and wavevectors, 96% gave the same result within 3%. In the others the lowest resonance moved by up to 60%, or was found on only one grid.", "The pure crystal was relaxed in each method, at 0 K and with no thermal expansion. HSE06's was relaxed in r²SCAN with the hybrid's change in the forces and stress added, as found in a supercell of 64 atoms.", "Its harmonic force constants come from moving each atom by ±0.02 Å, in r²SCAN in a supercell of 216 atoms. HSE06's and PBEsol's are those, plus the method's own difference from r²SCAN in 64 atoms. Each supercell has one k-point, away from Γ, and a cutoff of 420 eV.", "Its third- and fourth-order constants were fitted to the forces in small, randomly shaken supercells, in r²SCAN and in PBEsol. HSE06 has no fit of its own. It takes r²SCAN's, with the third order multiplied by 1.02, the ratio of the two methods' cubic forces in one shaken supercell.", "The conductivity is the lattice's alone, with three-phonon, four-phonon and natural isotope scattering, and is a mean over directions unless one is named. Relaxation times were summed over a mesh of 29,791 wavevectors, except in the three lowest branches, which our own script summed over 6,000 distinct ones that crowd towards Γ. There the three- and four-phonon rates are interpolated, with the three-phonon ones near Γ calculated on meshes two and four times as fine. For longer waves than were calculated, both are taken to fall as the square of the frequency. What the full solution of the Boltzmann equation adds to the relaxation times' result was taken from a mesh of 9,261 wavevectors, and the tunnelling between branches was added."], "known_error": "This method missed our pass mark against measurements at 300 K. For 11 impurities that give few free carriers, r²SCAN's added thermal resistivity is typically off by a factor of 1.6, either way, where the mark was 1.5. The worst three are off by 2.5 to 3, and the conductivity itself typically by 22%. Of 21 pairs of their samples that differ clearly, 15 are in the right order. A twelfth impurity gave no result. It's much worse for dopants that give free carriers. For five in Si, 3C-SiC and GaN, the measured added resistivity is typically four times r²SCAN's, and can be far more, probably because the carriers' own scattering is left out. So these values aren't those of a crystal with that many free carriers. The change in the force constants is cut off beyond the nearest atoms, in every method alike. Against r²SCAN's own forces for a frozen sound wave, on ten dopants, that put the bonds' part of the scattering off by about 10% in the middle of the acoustic band, and by a typical factor of 1.5 (2.7 at worst) at the lowest frequencies tested, either way. Against published calculations of 12 defects, r²SCAN's added resistivity is within 40% for nine. For three shallow dopants it's about two to four times smaller than theirs, which we haven't explained."}, "results": {"r²SCAN": {"mean_conductivity_at_300_K_without_free_carriers_W_per_m_K": {"pure": 159, "1e17 per cm³": 159, "1e18 per cm³": 156, "1e19 per cm³": 139, "1e20 per cm³": 86.5, "1e21 per cm³": 33.8}, "defects_per_cm3_that_lower_it_by": {"a tenth": 7.5e+18, "half": 1.3e+20}, "with_1e20_defects_per_cm3": {"fall_at_300_K_percent": 46, "added_thermal_resistivity_at_300_K_m_K_per_kW": 5.3, "conductivity_at_300_K_with_part_of_the_scattering_W_per_m_K": {"the change of mass alone": 115, "the change of the bonds alone": 106}, "other_conductivities_W_per_m_K": {"at 200 K": {"pure": 285, "with_defects": 131}, "at 400 K": {"pure": 110, "with_defects": 66.7}, "at 600 K": {"pure": 67.1, "with_defects": 46.2}, "with boundaries that limit free paths to 20 nm, at 300 K": {"pure": 17.9, "with_defects": 13.2}, "with boundaries that limit free paths to 100 nm, at 300 K": {"pure": 46.2, "with_defects": 25.9}, "with boundaries that limit free paths to 1000 nm, at 300 K": {"pure": 95.0, "with_defects": 44.8}}, "below_which_half_of_the_heat_is_carried_by_relaxation_times_at_300_K": {"frequency_THz": {"pure": 3.1}, "free_path_nm": {"pure": 370}}, "mean_scattering_rates_of_phonons_at_300_K_per_ns": {"1 THz": {"by_the_defects": 0.12, "by_their_mass_alone": 0.034, "by_their_bonds_alone": 0.089, "in_the_pure_crystal": 0.95}, "1.5 THz": {"by_the_defects": 0.66, "by_their_mass_alone": 0.2, "by_their_bonds_alone": 0.44, "in_the_pure_crystal": 2.5}, "2 THz": {"by_the_defects": 2.4, "by_their_mass_alone": 0.78, "by_their_bonds_alone": 1.4, "in_the_pure_crystal": 5.5}, "3 THz": {"by_the_defects": 71, "by_their_mass_alone": 11, "by_their_bonds_alone": 7.7, "in_the_pure_crystal": 14}, "4 THz": {"by_the_defects": 110, "by_their_mass_alone": 51, "by_their_bonds_alone": 72, "in_the_pure_crystal": 41}, "6 THz": {"by_the_defects": 99, "by_their_mass_alone": 27, "by_their_bonds_alone": 89, "in_the_pure_crystal": 53}}}, "lowest_resonance": {"frequency_THz": 3.4}, "the_guest's_neighbours": [{"to": "4 Si", "distance_Å": 2.25, "stretching_constant_eV_per_Å2": 7.4}], "Si's_neighbours_in_the_pure_crystal": [{"to": "4 Si", "distance_Å": 2.36, "stretching_constant_eV_per_Å2": 7.8}], "principal_stiffnesses_against_moving_that_atom_alone_eV_per_Å2": {"Co": [13.2, 13.2, 13.2], "Si in the pure crystal": [13.8, 13.8, 13.8]}}, "HSE06": {"mean_conductivity_at_300_K_without_free_carriers_W_per_m_K": {"pure": 167, "1e17 per cm³": 167, "1e18 per cm³": 164, "1e19 per cm³": 145, "1e20 per cm³": 90.7, "1e21 per cm³": 35.8}, "defects_per_cm3_that_lower_it_by": {"a tenth": 6.8e+18, "half": 1.3e+20}, "with_1e20_defects_per_cm3": {"fall_at_300_K_percent": 46, "added_thermal_resistivity_at_300_K_m_K_per_kW": 5.0, "conductivity_at_300_K_with_part_of_the_scattering_W_per_m_K": {"the change of mass alone": 121, "the change of the bonds alone": 111}, "other_conductivities_W_per_m_K": {"at 200 K": {"pure": 302, "with_defects": 138}, "at 400 K": {"pure": 116, "with_defects": 70.0}, "at 600 K": {"pure": 70.9, "with_defects": 48.5}, "with boundaries that limit free paths to 20 nm, at 300 K": {"pure": 18.1, "with_defects": 13.3}, "with boundaries that limit free paths to 100 nm, at 300 K": {"pure": 46.6, "with_defects": 26.1}, "with boundaries that limit free paths to 1000 nm, at 300 K": {"pure": 97.0, "with_defects": 45.1}}, "below_which_half_of_the_heat_is_carried_by_relaxation_times_at_300_K": {"frequency_THz": {"pure": 3.0}, "free_path_nm": {"pure": 440}}, "mean_scattering_rates_of_phonons_at_300_K_per_ns": {"1 THz": {"by_the_defects": 0.11, "by_their_mass_alone": 0.033, "by_their_bonds_alone": 0.073, "in_the_pure_crystal": 0.88}, "1.5 THz": {"by_the_defects": 0.61, "by_their_mass_alone": 0.19, "by_their_bonds_alone": 0.36, "in_the_pure_crystal": 2.3}, "2 THz": {"by_the_defects": 2.4, "by_their_mass_alone": 0.76, "by_their_bonds_alone": 1.1, "in_the_pure_crystal": 5.0}, "3 THz": {"by_the_defects": 170, "by_their_mass_alone": 11, "by_their_bonds_alone": 8.2, "in_the_pure_crystal": 13}, "4 THz": {"by_the_defects": 97, "by_their_mass_alone": 50, "by_their_bonds_alone": 110, "in_the_pure_crystal": 39}, "6 THz": {"by_the_defects": 98, "by_their_mass_alone": 27, "by_their_bonds_alone": 90, "in_the_pure_crystal": 56}}}, "lowest_resonance": {"frequency_THz": 3.1}, "the_guest's_neighbours": [{"to": "4 Si", "distance_Å": 2.27, "stretching_constant_eV_per_Å2": 6.9}], "Si's_neighbours_in_the_pure_crystal": [{"to": "4 Si", "distance_Å": 2.35, "stretching_constant_eV_per_Å2": 8.1}], "principal_stiffnesses_against_moving_that_atom_alone_eV_per_Å2": {"Co": [12.6, 12.6, 12.6], "Si in the pure crystal": [14.3, 14.3, 14.3]}}, "PBEsol": {"mean_conductivity_at_300_K_without_free_carriers_W_per_m_K": {"pure": 127, "1e17 per cm³": 127, "1e18 per cm³": 125, "1e19 per cm³": 112, "1e20 per cm³": 72.0, "1e21 per cm³": 28.4}, "defects_per_cm3_that_lower_it_by": {"a tenth": 7.8e+18, "half": 1.5e+20}, "with_1e20_defects_per_cm3": {"fall_at_300_K_percent": 43, "added_thermal_resistivity_at_300_K_m_K_per_kW": 6.0, "conductivity_at_300_K_with_part_of_the_scattering_W_per_m_K": {"the change of mass alone": 95.7, "the change of the bonds alone": 84.9}, "other_conductivities_W_per_m_K": {"at 200 K": {"pure": 231, "with_defects": 109}, "at 400 K": {"pure": 87.3, "with_defects": 54.9}, "at 600 K": {"pure": 52.9, "with_defects": 37.7}, "with boundaries that limit free paths to 20 nm, at 300 K": {"pure": 15.3, "with_defects": 11.4}, "with boundaries that limit free paths to 100 nm, at 300 K": {"pure": 36.2, "with_defects": 21.4}, "with boundaries that limit free paths to 1000 nm, at 300 K": {"pure": 73.1, "with_defects": 36.7}}, "below_which_half_of_the_heat_is_carried_by_relaxation_times_at_300_K": {"frequency_THz": {"pure": 2.6}, "free_path_nm": {"pure": 540}}, "mean_scattering_rates_of_phonons_at_300_K_per_ns": {"1 THz": {"by_the_defects": 0.23, "by_their_mass_alone": 0.042, "by_their_bonds_alone": 0.18, "in_the_pure_crystal": 1.1}, "1.5 THz": {"by_the_defects": 1.2, "by_their_mass_alone": 0.25, "by_their_bonds_alone": 0.93, "in_the_pure_crystal": 2.8}, "2 THz": {"by_the_defects": 4.8, "by_their_mass_alone": 1.1, "by_their_bonds_alone": 3.0, "in_the_pure_crystal": 6.3}, "3 THz": {"by_the_defects": 160, "by_their_mass_alone": 27, "by_their_bonds_alone": 31, "in_the_pure_crystal": 21}, "4 THz": {"by_the_defects": 85, "by_their_mass_alone": 40, "by_their_bonds_alone": 91, "in_the_pure_crystal": 66}, "6 THz": {"by_the_defects": 98, "by_their_mass_alone": 24, "by_their_bonds_alone": 94, "in_the_pure_crystal": 84}}}, "lowest_resonance": {"frequency_THz": 3.0}, "the_guest's_neighbours": [{"to": "4 Si", "distance_Å": 2.24, "stretching_constant_eV_per_Å2": 7.5}], "Si's_neighbours_in_the_pure_crystal": [{"to": "4 Si", "distance_Å": 2.35, "stretching_constant_eV_per_Å2": 7.7}], "principal_stiffnesses_against_moving_that_atom_alone_eV_per_Å2": {"Co": [13.4, 13.4, 13.4], "Si in the pure crystal": [13.1, 13.1, 13.1]}}}, "agreement": "At 300 K, 1e20 of these defects per cm³ lower the mean conductivity by 46% in r²SCAN, 46% in HSE06 and 43% in PBEsol. So the methods agree closely on the added resistivity, whose largest value is 1.20 times the smallest. Beside that of the Si that it replaces, the guest's mean stiffness is 4% lower in r²SCAN, 11% lower in HSE06 and 2% higher in PBEsol. In r²SCAN and HSE06 the changes of mass and of the bonds scatter about equally; in PBEsol the change of the bonds alone scatters more than that of mass. The lowest resonance is at 3.4 THz in r²SCAN, 3.1 THz in HSE06 and 3.0 THz in PBEsol.", "structure": {"host": {"cell_in_Å": {"r²SCAN": {"a": 5.44}, "HSE06": {"a": 5.432}, "PBEsol": {"a": 5.436}}, "sites_in_r²SCAN": [["Si", "8a", 0.125, 0.125, 0.125]], "origin_choice": 2, "starting_structure": "a measured one from the Crystallography Open Database"}, "the_guest's_place_in_r²SCAN_as_fractions_of_the_cell": [0.125, 0.125, 0.125], "nearby_atoms_in_r²SCAN_in_Å_from_the_guest_with_x_along_a_and_y_in_the_plane_of_a_and_b": [["Co", 0.0, 0.0, 0.0], ["Si", 1.3, -1.3, 1.3], ["Si", 1.3, 1.3, -1.3], ["Si", -1.3, 1.3, 1.3], ["Si", -1.3, -1.3, -1.3], ["Si", 0.01, 2.7, 2.7], ["Si", 0.01, -2.7, -2.7], ["Si", -2.7, -2.7, 0.01], ["Si", -2.7, -0.01, 2.7], ["Si", 2.7, 2.7, 0.01], ["Si", 2.7, -0.01, -2.7], ["Si", -0.01, 2.7, -2.7], ["Si", -2.7, 0.01, -2.7], ["Si", -2.7, 2.7, -0.01], ["Si", -0.01, -2.7, 2.7], ["Si", 2.7, -2.7, -0.01], ["Si", 2.7, 0.01, 2.7]]}, "notes": {"on all the methods": ["These values are for this defect alone, spread at random, with no clusters or precipitates. The higher concentrations may be far more than the crystal can dissolve.", "A charged defect comes with free carriers or with other defects that balance its charge, and their own scattering is left out, as is any heat that carriers conduct. For a shallow dopant, the free carriers can scatter more than the dopant does.", "Spin–orbit coupling is left out.", "In r²SCAN, the added resistivity at 1e20 per cm³ changes by 2.1% without the finest mesh of wavevectors, by relaxation times, and by under 0.1% if the second neighbours' own force constants come from the strain alone.", "In the small supercell, one k-point leaves a force of up to 0.21 eV/Å in r²SCAN on the structure that was relaxed with several. So the defect feels its periodic images strongly there, and the other methods' differences from r²SCAN are less sure.", "The pure crystal's own force constants and scattering rates were calculated once beforehand, in 83 core-hours, which the runs below leave out.", "VASP prints its BRMIX warning once in a charged cell's first, rough run, since that starts from neutral atoms' density. That one is harmless."], "on r²SCAN": ["Left free, it lost some of the symmetry of r²SCAN's structure in the small supercell, but gained only 6 meV by that. The single k-point lacks that symmetry too and is the likely cause, so it was relaxed again with the symmetry held, and that is the structure used."], "on PBEsol": ["Its highest filled level lies only 0.35 eV below the lowest empty one of that spin. The force constants are sensitive to that gap, and phonons may also scatter by exciting the electrons, which is left out.", "Left free, it lost some of the symmetry of r²SCAN's structure in the small supercell, but gained under 1 meV by that. The single k-point lacks that symmetry too and is the likely cause, so it was relaxed again with the symmetry held, and that is the structure used."]}, "run_times": ["r²SCAN relaxation in VASP, 3 runs (64 to 216 atoms): 462 to 3,078 s each on 32 vCPUs (AMD EPYC, Intel Xeon).", "r²SCAN relaxation in VASP (64 atoms): 68 s on 16 vCPUs (Intel Xeon).", "r²SCAN force constants in VASP (64 atoms): 598 s on 16 vCPUs (AMD EPYC).", "the change in the force constants, and the supercell's stability, 4 runs: 1 to 2 s each on 4 vCPUs (Intel Xeon).", "r²SCAN force constants in VASP, 2 runs (216 atoms): 1,566 to 1,769 s each on 32 vCPUs (AMD EPYC, Intel Xeon).", "the change in the force constants, matched between the supercells, 3 runs: 2 s each on 4 vCPUs (AMD EPYC).", "the T-matrix, and the Boltzmann equation in phono3py, 3 runs: 267 to 552 s each on 16 vCPUs (AMD EPYC, Intel Xeon).", "the scattering's phase shifts, for any resonances, 3 runs: 61 to 80 s each on 16 vCPUs (AMD EPYC, Intel Xeon).", "HSE06 relaxation in VASP (64 atoms): 923 s on 16 vCPUs (Intel Xeon).", "HSE06 force constants in VASP (64 atoms): 4,002 s on 16 vCPUs (Intel Xeon).", "PBEsol relaxation in VASP, 2 runs (64 atoms): 66 to 80 s each on 16 vCPUs (AMD EPYC, Intel Xeon).", "PBEsol force constants in VASP (64 atoms): 553 s on 16 vCPUs (AMD EPYC)."]}